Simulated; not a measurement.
{"formula": "Sr4FeSnO8", "space_group": "P4/mmm", "property": "magnetic ordering temperature, exchange couplings and magnons", "method": {"name": "r²SCAN linear response, with a classical Monte Carlo", "program": "The DFT code and UppASD 6.0.2"}, "notes": ["These values belong to the calculated collinear order, which may well not be the real one, and another order would have others.", "The spins are turned slightly, with all the electrons free to relax, and the energy is mapped on E = −Σ J e·e over pairs of unit vectors, so a positive J favours parallel spins.", "The response leaves out the U with which the crystal was relaxed.", "The model leaves out anisotropy, which can hold a collinear order against a small gain.", "The Curie–Weiss temperature is much rougher than an ordering temperature, and can have the wrong sign where couplings compete.", "A coupling's neighbours are the number of such pairs that an atom of its first site has, on average.", "An element's sites are numbered as they come in the structure.", "The values leave out spin–orbit coupling.", "The remaining notes are on the crystal's structure and ground state.", "r²SCAN+U can choose the wrong magnetic order, or give one to a crystal that really has none."], "caution": "Some of these results are doubtful; see the notes after them.", "structure": {"cell": {"a": 3.973, "c": 12.486}, "sites": [["Sr", "2g", 0, 0, 0.3483], ["Sr", "2h", 0.5, 0.5, 0.1374], ["Fe", "1a", 0, 0, 0], ["Sn", "1d", 0.5, 0.5, 0.5], ["O", "2e", 0, 0.5, 0.5], ["O", "2f", 0, 0.5, 0], ["O", "2g", 0, 0, 0.153], ["O", "2h", 0.5, 0.5, 0.3332]], "relaxed_in": "r²SCAN+U (U = 2.5 eV on Fe)", "starting_structure": "a calculated one, made by putting other elements into a structure from the Materials Project or the Crystallography Open Database and relaxing it with the learned potential PET-OMat"}, "values": {"curie_temperature_K": null, "mean_field_temperature_K": 740, "curie_weiss_temperature_K": 735, "model_keeps_the_order": false, "magnon_bandwidth_meV": null, "mean_spins_with_what_they_induce_μB": {"Fe": 3.87}, "chief_couplings": [{"pair": "Fe–Fe", "distance_Å": 3.97, "neighbours": 4, "J_meV": 63.0}, {"pair": "Fe–Fe", "distance_Å": 5.62, "neighbours": 4, "J_meV": -2.0}, {"pair": "Fe–Fe", "distance_Å": 7.95, "neighbours": 4, "J_meV": -10.6}, {"pair": "Fe–Fe", "distance_Å": 11.92, "neighbours": 4, "J_meV": -4.5}]}, "ground_state": {"method": "r²SCAN+U", "program": "dft", "energy_above_hull_meV_per_atom": 17, "magnetic_order": "ferromagnetic", "kind_of_order_is_decided_in_this_method": false}, "notes_on_the_results": {"notes": ["An oxide or a halide without a gap is often a false metal, whose couplings can be far from the real crystal's.", "In this calculation it is a metal. The moment on O2 (0.14 μB) counts as induced, and not as a spin. Induced moments are by Hirshfeld's partitioning.", "All of one atom's couplings add up to: Fe +190 meV. The model fades them out between 12 and 24 Å, and each sum is of the faded ones, though the chief couplings are given whole.", "Cooled in UppASD, the model ends in a spiral or canted state, 0.60 meV per spin below this order. That gain is 0.6% of the cooled state's energy. In that state the Fe–Fe pairs at 3.97 Å that are parallel in this order have a mean cosine of +0.91, and the Fe–Fe pairs at 7.95 Å that are parallel in this order have a mean cosine of +0.67.", "In a classical Monte Carlo (UppASD) the cooled state orders at 41 K, against 740 K in mean field. Since that state isn't the collinear order that was calculated, only the mean-field figure, which is nearly the same for both, is given as a value. In one direction its order has next to no stiffness, since its layers or chains are hardly coupled or since couplings cancel, and a lone layer or chain of such spins never quite orders. So the Monte Carlo's figure is only an estimate: the temperature at which the order spreads across the finite sample that was simulated, or across one of its layers. Whether and where the real crystal orders would depend on its anisotropy and on quantum fluctuations, which are left out.", "The response is on a k-mesh of 486 points, with a smearing of 0.1 eV.", "A metal's distant couplings converge slowly. In our test on 142 metals of up to 16 atoms, by the force theorem, a k-mesh 1.5 times as fine, with the couplings faded out by 36 Å, changed the mean-field temperature by a median 1%. It changed those stiffnesses and magnon speeds that we would give as values by a median 3%, and one in ten by over 14%, and it reversed the order's stability against small turns in 9 of the metals.", "The remaining notes are on the crystal's structure and ground state.", "The magnetic order is undecided, since the lowest states are too close to rank with confidence.", "The Fe ions lie on a symmetry axis and, by a rough count from the net moment, may have their d level partly filled, and no run started from a Jahn–Teller distortion that alternates from ion to ion. So r²SCAN+U could have missed a gap that needs such a distortion, or an order of the orbitals or charges.", "The crystal comes out as a metal with its U, which suits insulators: a U favours moments, and an order of charges or orbitals that would open a gap can be missed."]}, "run_times": {"this_property": ["r²SCAN single point (14 atoms, 100 k-points, spin-polarised, light settings): 19 s on 4 vCPUs (AMD EPYC).", "r²SCAN single point with exchange couplings (14 atoms, 486 k-points, spin-polarised): 8.0 min on 4 vCPUs (Intel Xeon).", "UppASD, classical Heisenberg Monte Carlo temperature scan with the model's ground state (1 spin and 145 couplings per cell, supercells of some thousands of spins): 8.0 min on 2 vCPUs (AMD EPYC).", "UppASD, classical Heisenberg Monte Carlo temperature scan with the model's ground state, repeated with runs 16 times as long (1 spin and 145 couplings per cell, supercells of some thousands of spins): 47 min on 4 vCPUs (AMD EPYC).", "Together these used 4.0 vCPU-hours."]}}